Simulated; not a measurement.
{"formula": "Ni3OF5", "space_group": "P1", "property": "magnetic ground state among collinear orders", "method": {"name": "r²SCAN+U (U = 2.4 eV on Ni)", "program": "dft", "known_error": "On oxides and halides with a U in our tests, it told rightly whether a magnet has a net moment or is an antiferromagnet in 158 of 184, missed measured ordered moments by 0.3 μB on average, and gave an order to 10 of 11 that really have none. Its competing phases and elements may have used any of our builds. Put on one zero, their energies agreed within 0.13 meV per atom in nine of ten, but about one magnetic run in fifty ended in another state."}, "notes": ["The moments are spins alone, and a site's is that within a sphere whose radius is about 0.4 of its atom's shortest bond.", "A label such as Ni1 counts that element's sites, in the structure's order.", "In our tests on five chlorides and bromides, the gap in r²SCAN with a U was up to 1.5 eV too narrow. We have tested no fluoride, whose gap may be several eV too narrow."], "caution": "Some of these results are doubtful; see the notes after them.", "structure": {"cell": {"a": 4.655, "b": 5.566, "c": 7.68, "alpha": 86, "beta": 89.26, "gamma": 89}, "sites": [["Ni", "1a", 0, 0, 0], ["Ni", "1a", 0.0011, 0.3317, 0.6643], ["Ni", "1a", 0.4774, 0.8465, 0.6736], ["Ni", "1a", 0.4844, 0.1716, 0.341], ["Ni", "1a", 0.487, 0.5123, 0.9988], ["Ni", "1a", 0.989, 0.6713, 0.3352], ["O", "1a", 0.2939, 0.1366, 0.5672], ["O", "1a", 0.2946, 0.8024, 0.9018], ["F", "1a", 0.1862, 0.9709, 0.2356], ["F", "1a", 0.1873, 0.3049, 0.9015], ["F", "1a", 0.1893, 0.6363, 0.5669], ["F", "1a", 0.294, 0.4707, 0.2336], ["F", "1a", 0.6854, 0.2057, 0.1024], ["F", "1a", 0.6885, 0.8721, 0.4397], ["F", "1a", 0.6934, 0.5391, 0.7649], ["F", "1a", 0.792, 0.0411, 0.7706], ["F", "1a", 0.7925, 0.7068, 0.1028], ["F", "1a", 0.794, 0.372, 0.4345]], "relaxed_in": "r²SCAN+U (U = 2.4 eV on Ni)", "starting_structure": "a calculated one from the Alexandria database"}, "values": {"magnetic_order": "antiferromagnetic", "kind_of_order_is_decided_in_this_method": true, "net_moment_μB_per_formula_unit": 0.0, "site_moments_μB": {"Ni1": [1.78, -1.78], "Ni2": [1.79, -1.79], "Ni3": [1.81, -1.81], "Ni4": [1.78, -1.78], "Ni5": [1.78, -1.78], "Ni6": [1.75, -1.75], "O1": [0.8, -0.8], "O2": [0.8, -0.8], "F2": [0.03, -0.03], "F4": [0.09, -0.09], "F5": [0.08, -0.08], "F6": [0.09, -0.09], "F7": [0.08, -0.08], "F10": [0.03, -0.03]}, "list_of_orders": [{"order": "the ground state's order (spins opposed in none of the Ni3–Ni5 pairs at 3.02 Å, none of the Ni2–Ni6 pairs at 3.06 Å, none of the Ni1–Ni6 pairs at 3.06 Å, none of the Ni4–Ni6 pairs at 3.62 Å, all of the Ni2–Ni4 pairs at 3.64 Å, all of the Ni4–Ni6 pairs at 3.65 Å, all of the Ni2–Ni3 pairs at 3.66 Å, all of the Ni1–Ni4 pairs at 3.66 Å and none at 3.69 Å)", "energy_meV_per_magnetic_atom": -16.3}, {"order": "spins opposed in none of the Ni3–Ni5 pairs at 3.02 Å, all of the Ni2–Ni6 pairs at 3.06 Å, none of the Ni1–Ni6 pairs at 3.06 Å, all of the Ni4–Ni6 pairs at 3.62 Å, all of the Ni2–Ni4 pairs at 3.64 Å, none of the Ni4–Ni6 pairs at 3.65 Å, all of the Ni2–Ni3 pairs at 3.66 Å, none of the Ni1–Ni4 pairs at 3.66 Å and all at 3.69 Å", "energy_meV_per_magnetic_atom": -15.5}, {"order": "spins opposed in none of the Ni3–Ni5 pairs at 3.02 Å, none of the Ni2–Ni6 pairs at 3.06 Å, all of the Ni1–Ni6 pairs at 3.06 Å, all of the Ni4–Ni6 pairs at 3.62 Å, none of the Ni2–Ni4 pairs at 3.64 Å, all of the Ni4–Ni6 pairs at 3.65 Å, half of the Ni2–Ni3 pairs at 3.66 Å, none of the Ni1–Ni4 pairs at 3.66 Å and none at 3.69 Å", "energy_meV_per_magnetic_atom": -15.0}, {"order": "parallel spins", "energy_meV_per_magnetic_atom": 0}, {"order": "spins opposed in all of the Ni3–Ni5 pairs at 3.02 Å, all of the Ni2–Ni6 pairs at 3.06 Å, none of the Ni1–Ni6 pairs at 3.06 Å, all of the Ni4–Ni6 pairs at 3.62 Å, none of the Ni2–Ni4 pairs at 3.64 Å, all of the Ni4–Ni6 pairs at 3.65 Å, none of the Ni2–Ni3 pairs at 3.66 Å, all of the Ni1–Ni4 pairs at 3.66 Å and all at 3.69 Å", "energy_meV_per_magnetic_atom": 0.1}]}, "ground_state": {"method": "r²SCAN+U", "program": "dft", "energy_above_hull_meV_per_atom": 69}, "notes_on_the_results": {"notes": ["By their coarse meshes of k-points, the list's energies can be several meV off.", "Spins are parallel out to 3.61 Å, and opposed in all of the Ni2–Ni4 pairs at 3.64 Å and in all of the Ni1–Ni5 pairs at 3.65 Å. The spins form alternating (111) layers, 3.3 Å apart.", "This is the lowest state found from 49 collinear starts. The list's distances and energies, per Ni, are from rougher runs with fewer k-points, on the structure relaxed from parallel spins. With the two compared states relaxed and with the full k-points, this state lies 16.4 meV per Ni below parallel spins. The list leaves out further states, from −14.6 up.", "By our own fit to the orders' energies, the couplings compete. So a non-collinear order, which this search leaves out, is likely to be lower."]}}